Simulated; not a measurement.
{"formula": "GaSb", "space_group": "F-43m", "property": "relaxed structure and ground state", "method": {"name": "r²SCAN", "program": "dft", "spin_orbit_shift_from": {"band gap": "r²SCAN+SOC", "formation energy": "r²SCAN+SOC"}, "in_general": "The crystal is relaxed with density functional theory in a plane-wave PAW code, using r²SCAN, a meta-GGA functional, with spin. DFT starts from a learned potential's guess (PET-MAD or PET-OMat) where that lies near the starting structure, and from the starting structure too where the guess goes far. A few collinear magnetic orders are tried wherever a moment survives, and the relaxation keeps the starting symmetry unless such an order lowers it. All this is at 0 K, for perfectly ordered crystals, without zero-point energy, spin–orbit coupling, a Hubbard U or long-range dispersion forces."}, "values": {"volume_Å3_per_atom": 28.81, "density_g_per_cm3": 5.52, "formation_energy_eV_per_atom": -0.235, "cohesive_energy_eV_per_atom": 2.93, "band_gap_eV": 0.42, "least_direct_gap_eV": 0.42, "formation_energy_with_spin_orbit_eV_per_atom": -0.234, "band_gap_with_spin_orbit_eV": 0.2, "magnetic_order": "none"}, "structure": {"cell": {"a": 6.131}, "sites": [["Ga", "4a", 0, 0, 0], ["Sb", "4c", 0.25, 0.25, 0.25]], "relaxed_in": "r²SCAN", "starting_structure": "a calculated one from the Materials Project", "before_relaxation": {"space_group": "F-43m", "cell": {"a": 6.137}, "sites": [["Ga", "4a", 0, 0, 0], ["Sb", "4c", 0.25, 0.25, 0.25]]}}, "notes_on_the_results": {"notes": ["Relaxed GaSb: space group F-43m, 2 atoms in the primitive cell, 28.81 Å³ per atom, 5.52 g/cm³", "Neighbours: Ga has 4 Sb at 2.65 Å [tetrahedron]. Sb has 4 Ga at 2.65 Å [tetrahedron].", "Formation energy: −0.235 eV per atom, from α-Ga (space group Cmce) and rhombohedral Sb (space group R-3m).", "Magnetism: no moments survive from a start with parallel spins.", "Band gap (r²SCAN): 0.42 eV, direct, at Γ.", "Band gap in r²SCAN, with spin–orbit coupling: 0.20 eV, against 0.42 eV without it. With it the gap is direct, or nearly so. The gaps alone don't show whether the coupling has inverted the bands.", "In r²SCAN the coupling raises the formation energy by 0.001 eV per atom, to −0.234."]}, "run_times": {"this_calculation": ["r²SCAN single point, 3 runs (2 atoms): from 1 s (6×6×6 k-mesh) to 10 s (6×6×6 k-mesh, spin-polarised) on 4 vCPUs (Intel Xeon), summing to 16 s.", "r²SCAN relaxation (2 atoms, 7×7×7 k-mesh, 4 steps): 8 s on 4 vCPUs (Intel Xeon).", "r²SCAN single point with band energies, 2 runs (2 atoms, 7×7×7 k-mesh): 2 s (bands at 72 k-points) and 4 s (bands at 2 k-points) on 4 vCPUs (Intel Xeon).", "r²SCAN+SOC single point with band energies, 2 runs (2 atoms, 6×6×6 k-mesh): 6 s (bands at 8 k-points) and 13 s (with a search for the band edges over many further k-points) on 4 vCPUs (Intel Xeon).", "Together these used 3.3 vCPU-minutes."]}}